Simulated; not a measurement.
{"material": "amorphous SiO₂/largely crystalline HfO₂ with an oxide layer of Sm", "family": "dipole layers between amorphous silica and largely crystalline hafnia", "design": {"dopant": "Sm", "codopant": null, "share": 50}, "added_cations_1e14_per_cm2": {"Sm": 7.26}, "method": "Learned potentials made this structure. NEP89 quenched the two films, and PET-MAD relaxed them, and then, with every mass set to 25 u, melted the middle of the stack at 5000 K, held it at 3200 K for 4.5 ps, cooled it to 1400 K in 9 ps and then to 100 K, and relaxed it. r²SCAN in our DFT code at 500 eV (PAW, Γ point, dipole correction) then relaxed it for up to 12 steps, towards 0.12 eV/Å. Atoms tagged 0 stayed where the potentials put them, and those tagged 2 moved as one body. The undoped stacks' and crystalline oxides' values were calculated beforehand in our DFT code, with the same PAW files. A threshold shift is the vacuum step of a blank, which is the same stack with a layer of HfO₂, less this stack's. The learned potential is poor for open 4f shells, so it melted Y in place of Sm, and only the DFT relaxation tells the two apart. There Sm is trivalent, with its 4f electrons held in the core, so their levels are left out of the gap.", "check_against_measurements": "This method missed its check: for six elements, differences between mean shifts were 0.32 V off, where 0.25 was allowed and predicting no change gives 0.44. That supports a large change's direction, and not its size. The other quantities are unchecked. No measured shift was compared for Sm.", "limits": "There is no silicon channel, gate metal or fixed charge, and the layer was put at the interface by hand. The potentials have no explicit long-range electrostatics. PET-MAD's energies favour large dipoles more than r²SCAN's do, so it probably exaggerates differences between layers. The slab's free faces can set its gap. The melt's height is fixed by an assumed volume for each oxide, which the added thickness mostly repeats.", "note": "This is one small glass. Its step scatters from glass to glass by 0.6 to 1.2 V, depending on the layer, so only the mean of many is a prediction. A state's shares are as our DFT code divides it among the atoms, and another division would give other shares.", "caution": "Some of these results are doubtful; see the notes after them.", "zero_of_the_shifts": "The blank only adds HfO₂ to HfO₂, which should shift nothing, yet its vacuum step lies 0.26 ± 0.05 V from that of the stack with no layer, for an unknown cause. So the zero of these shifts is unsure by about that much, and those from the blank were mostly more negative than the measured ones.", "threshold_shift_of_all_cells_V": {"mean": -0.612, "standard_error": 0.08, "cells": 127, "mean_from_the_stack_with_no_layer": -0.344}, "r2SCAN": {"vacuum_step_hafnia_less_silica_eV": -1.177, "slab_gap_eV": 4.334, "highest_filled_state_shares": {"O": 0.95, "Si": 0.0, "Hf": 0.04, "Sm": 0.0}, "lowest_empty_state_shares": {"O": 0.41, "Si": 0.0, "Hf": 0.57, "Sm": 0.02}, "threshold_shift_V": -0.193, "largest_force_left_eV_per_angstrom": 0.096, "dopants": {"Sm": {"effective_coordination_number": 5.61, "oxygen_bond_angstrom": 2.342, "share_of_its_oxygens_on_Si": 0.54, "share_of_its_oxygens_on_Hf": 0.43}}, "Si_O_Si_bridges": 41, "oxygens_on_one_Si": 14, "O_O_bonds": 0}, "structure_from_the_learned_potentials": {"cell_angstrom": [10.5, 10.5, 29.0], "elements": "O O Si O O O O Si Si O O Si O O O Si O O Si Si Si O O Si O O O Si O O Si Si O O O O O Si Si O O O Si Si O O Si O O Si O O O O O O O O O Si O Si Si O O O O Si Si O O Si Hf O O O Hf Hf O O O Hf O Hf O Hf Hf O O Hf Hf O O O O Hf O O O O Hf Hf O Hf Hf O O O O O O O O O Hf Hf Hf Hf O O O O O Hf O O Hf O O O O Hf O O O Hf Hf O O O Hf O O O O Sm O Sm Sm Sm O O Sm O O Sm O Sm O O Sm O O O", "tags": "10001011101011000110110111110011001110110101000100010101111001010000100011221212111121222222212221121212211211221112122212211111111212221122122111111111111111111111", "positions_angstrom": [[10.146, 3.172, 9.856], [0.514, 7.755, 7.883], [7.578, 5.099, 5.922], [5.448, 2.96, 7.276], [10.084, 0.813, 11.109], [6.96, 9.418, 5.705], [3.439, 7.218, 14.15], [9.193, 4.401, 10.313], [2.672, 0.534, 9.342], [1.35, 4.02, 5.337], [1.745, 9.121, 14.189], [0.034, 3.964, 6.322], [1.346, 1.43, 9.274], [5.937, 7.852, 12.132], [3.249, 5.728, 5.568], [6.077, 6.374, 8.176], [7.47, 6.648, 5.348], [9.766, 5.815, 9.61], [10.322, 1.57, 9.705], [3.808, 7.034, 6.332], [6.812, 2.823, 11.069], [7.706, 3.734, 10.042], [5.039, 7.69, 5.503], [9.099, 10.038, 11.448], [1.692, 7.192, 12.074], [7.824, 10.234, 10.487], [6.091, 1.583, 10.297], [4.179, 3.951, 11.145], [6.71, 7.757, 7.609], [0.316, 5.029, 7.513], [6.512, 0.121, 9.647], [3.291, 1.171, 12.26], [4.504, 6.445, 7.706], [2.979, 3.756, 7.409], [7.545, 2.326, 12.428], [3.057, 0.262, 10.901], [9.156, 4.766, 11.894], [4.164, 3.02, 8.233], [1.931, 7.553, 13.738], [0.497, 6.883, 14.186], [4.05, 3.232, 5.085], [1.823, 6.211, 9.548], [5.555, 2.891, 5.67], [8.919, 10.224, 16.71], [9.461, 0.794, 8.516], [3.743, 1.508, 8.641], [9.966, 0.881, 6.986], [5.533, 9.364, 9.903], [0.534, 10.145, 6.674], [2.902, 4.169, 5.818], [2.411, 9.718, 8.413], [5.708, 3.877, 11.714], [6.595, 4.036, 5.158], [3.356, 2.712, 11.74], [0.008, 2.388, 6.71], [8.794, 10.242, 13.048], [6.088, 6.626, 9.78], [3.397, 5.297, 11.518], [3.782, 7.686, 10.523], [0.559, 6.25, 8.524], [9.084, 4.483, 5.756], [5.398, 7.896, 10.638], [1.488, 8.949, 7.327], [4.398, 3.904, 9.546], [8.576, 0.774, 6.176], [6.12, 1.372, 5.494], [6.996, 5.216, 7.457], [7.029, 0.372, 6.431], [2.672, 6.608, 10.89], [2.605, 8.134, 6.442], [6.599, 0.377, 8.055], [6.583, 7.89, 5.984], [1.968, 2.101, 17.417], [5.513, 4.27, 17.476], [6.468, 5.521, 23.907], [1.549, 0.273, 22.101], [4.255, 3.677, 19.726], [2.66, 9.02, 22.383], [8.113, 4.023, 18.114], [9.326, 3.771, 21.902], [0.026, 5.541, 19.796], [1.508, 5.256, 18.483], [5.707, 9.473, 15.094], [9.22, 3.849, 19.739], [4.026, 2.023, 23.871], [2.124, 8.846, 18.293], [0.074, 0.27, 23.488], [4.079, 0.274, 21.907], [9.274, 2.022, 23.862], [2.663, 2.023, 22.392], [7.91, 5.52, 22.379], [9.273, 5.526, 23.858], [6.47, 9.016, 23.907], [5.673, 10.204, 18.837], [1.217, 2.021, 23.915], [5.325, 0.267, 23.492], [4.077, 3.77, 21.908], [8.183, 2.032, 20.22], [9.011, 4.41, 15.303], [6.795, 3.768, 22.1], [4.184, 6.959, 19.868], [5.323, 7.268, 23.485], [8.146, 9.036, 20.196], [5.324, 3.769, 23.493], [7.912, 2.02, 22.385], [5.42, 5.325, 19.843], [2.87, 5.374, 20.288], [1.546, 3.771, 22.102], [7.572, 9.567, 17.336], [5.514, 4.87, 14.478], [9.324, 7.27, 21.896], [6.796, 0.269, 22.098], [2.838, 6.96, 18.342], [8.517, 6.824, 17.948], [5.052, 3.456, 15.785], [0.071, 3.771, 23.491], [5.694, 8.765, 17.118], [2.66, 5.522, 22.385], [1.216, 5.523, 23.909], [9.328, 0.274, 21.9], [2.932, 3.79, 18.087], [4.074, 7.268, 21.901], [6.469, 2.017, 23.911], [4.062, 0.527, 19.812], [0.316, 3.268, 18.362], [3.573, 1.966, 16.081], [7.616, 0.245, 19.331], [2.887, 2.128, 20.303], [0.705, 5.856, 16.888], [6.241, 6.952, 16.434], [0.372, 8.35, 18.994], [0.071, 7.27, 23.483], [3.66, 9.143, 16.869], [1.543, 7.271, 22.091], [4.026, 9.018, 23.858], [7.91, 9.019, 22.377], [6.763, 5.719, 18.234], [5.367, 2.054, 19.659], [6.794, 7.27, 22.09], [1.218, 9.017, 23.907], [9.341, 7.294, 19.698], [9.275, 9.021, 23.853], [4.024, 5.523, 23.863], [8.034, 5.553, 20.22], [10.037, 9.218, 16.133], [3.582, 10.302, 14.893], [2.129, 0.999, 13.377], [9.211, 2.78, 16.612], [0.188, 0.184, 14.298], [7.602, 4.327, 13.707], [5.743, 7.547, 18.812], [4.655, 0.739, 13.099], [5.67, 7.112, 14.176], [9.145, 0.734, 18.012], [6.616, 2.478, 15.189], [9.494, 6.586, 15.837], [2.437, 0.421, 18.397], [6.891, 0.665, 13.883], [0.675, 1.676, 16.003], [3.191, 8.979, 20.06], [9.676, 6.842, 12.361], [9.765, 8.622, 11.243], [8.05, 6.57, 13.877], [8.638, 0.775, 15.474]]}, "structure_after_r2SCAN": {"cell_angstrom": [10.5, 10.5, 29.0], "elements": "O O Si O O O O Si Si O O Si O O O Si O O Si Si Si O O Si O O O Si O O Si Si O O O O O Si Si O O O Si Si O O Si O O Si O O O O O O O O O Si O Si Si O O O O Si Si O O Si Hf O O O Hf Hf O O O Hf O Hf O Hf Hf O O Hf Hf O O O O Hf O O O O Hf Hf O Hf Hf O O O O O O O O O Hf Hf Hf Hf O O O O O Hf O O Hf O O O O Hf O O O Hf Hf O O O Hf O O O O Sm O Sm Sm Sm O O Sm O O Sm O Sm O O Sm O O O", "tags": "10001011101011000110110111110011001110110101000100010101111001010000100011221212111121222222212221121212211211221112122212211111111212221122122111111111111111111111", "positions_angstrom": [[10.175, 3.151, 9.85], [0.514, 7.755, 7.883], [7.578, 5.099, 5.922], [5.448, 2.96, 7.276], [10.068, 0.76, 11.094], [6.96, 9.418, 5.705], [3.274, 7.027, 14.041], [9.183, 4.364, 10.242], [2.677, 0.526, 9.325], [1.35, 4.02, 5.337], [1.779, 9.08, 13.911], [0.034, 3.964, 6.322], [1.354, 1.422, 9.277], [5.894, 7.983, 12.063], [3.249, 5.728, 5.568], [6.077, 6.374, 8.176], [7.47, 6.648, 5.348], [9.759, 5.8, 9.584], [10.334, 1.554, 9.7], [3.808, 7.034, 6.332], [6.828, 2.775, 10.945], [7.717, 3.674, 9.901], [5.039, 7.69, 5.503], [9.107, 9.917, 11.213], [1.628, 7.149, 11.906], [7.714, 10.291, 10.507], [5.986, 1.598, 10.214], [4.236, 3.969, 11.092], [6.71, 7.757, 7.609], [0.316, 5.029, 7.513], [6.428, 0.129, 9.616], [3.352, 1.181, 12.168], [4.504, 6.445, 7.706], [2.979, 3.756, 7.409], [7.596, 2.206, 12.246], [3.074, 0.225, 10.862], [9.096, 4.73, 11.804], [4.164, 3.02, 8.233], [1.834, 7.484, 13.56], [0.359, 6.93, 13.975], [4.05, 3.232, 5.085], [1.862, 6.124, 9.469], [5.555, 2.891, 5.67], [9.03, 10.062, 16.549], [9.461, 0.794, 8.516], [3.743, 1.508, 8.641], [9.966, 0.881, 6.986], [5.451, 9.373, 9.804], [0.534, 10.145, 6.674], [2.902, 4.169, 5.818], [2.411, 9.718, 8.413], [5.775, 3.869, 11.639], [6.595, 4.036, 5.158], [3.416, 2.71, 11.63], [0.008, 2.388, 6.71], [8.863, 9.806, 12.833], [6.091, 6.638, 9.781], [3.456, 5.31, 11.487], [3.753, 7.674, 10.44], [0.559, 6.25, 8.524], [9.084, 4.483, 5.756], [5.354, 7.929, 10.575], [1.488, 8.949, 7.327], [4.442, 3.956, 9.496], [8.576, 0.774, 6.176], [6.12, 1.372, 5.494], [6.996, 5.216, 7.457], [7.029, 0.372, 6.431], [2.675, 6.566, 10.806], [2.605, 8.134, 6.442], [6.599, 0.377, 8.055], [6.583, 7.89, 5.984], [1.925, 1.979, 17.311], [5.484, 4.052, 17.471], [6.448, 5.373, 23.652], [1.529, 0.125, 21.846], [4.275, 3.555, 19.438], [2.64, 8.872, 22.128], [8.115, 3.938, 17.908], [9.306, 3.624, 21.647], [0.01, 5.404, 19.571], [1.491, 5.143, 18.245], [5.728, 9.304, 14.959], [9.235, 3.711, 19.517], [4.006, 1.875, 23.616], [2.081, 8.693, 18.032], [0.054, 0.122, 23.233], [4.059, 0.126, 21.652], [9.255, 1.875, 23.607], [2.643, 1.875, 22.137], [7.89, 5.372, 22.124], [9.253, 5.378, 23.603], [6.45, 8.868, 23.652], [5.714, 10.083, 18.603], [1.197, 1.873, 23.66], [5.305, 0.12, 23.237], [4.057, 3.622, 21.653], [8.177, 1.901, 19.973], [9.039, 4.35, 15.081], [6.776, 3.621, 21.845], [4.13, 6.832, 19.63], [5.303, 7.12, 23.23], [8.138, 8.889, 19.97], [5.304, 3.621, 23.238], [7.892, 1.872, 22.13], [5.393, 5.215, 19.706], [2.849, 5.22, 20.034], [1.526, 3.623, 21.846], [7.666, 9.381, 17.112], [5.366, 4.65, 14.444], [9.304, 7.122, 21.641], [6.776, 0.122, 21.842], [2.799, 6.811, 18.089], [8.468, 6.725, 17.816], [5.071, 3.232, 15.754], [0.051, 3.623, 23.235], [5.76, 8.613, 16.988], [2.64, 5.375, 22.13], [1.196, 5.376, 23.654], [9.308, 0.127, 21.645], [2.912, 3.697, 17.799], [4.054, 7.12, 21.646], [6.449, 1.869, 23.656], [4.049, 0.376, 19.557], [0.308, 3.114, 18.202], [3.612, 1.782, 16.006], [7.655, 0.108, 19.119], [2.856, 1.988, 19.985], [0.655, 5.711, 16.664], [6.267, 6.764, 16.322], [0.37, 8.2, 18.822], [0.051, 7.122, 23.227], [3.74, 8.938, 16.739], [1.523, 7.123, 21.835], [4.006, 8.871, 23.602], [7.89, 8.872, 22.122], [6.756, 5.575, 18.144], [5.344, 1.902, 19.449], [6.774, 7.122, 21.835], [1.198, 8.87, 23.652], [9.351, 7.163, 19.507], [9.255, 8.874, 23.598], [4.004, 5.376, 23.608], [8.012, 5.404, 20.005], [10.234, 9.121, 16.05], [3.588, 10.226, 14.816], [2.187, 1.068, 13.268], [9.163, 2.652, 16.371], [0.232, 0.168, 14.008], [7.507, 4.206, 13.567], [5.74, 7.427, 18.678], [4.704, 0.713, 12.972], [5.544, 6.968, 14.081], [9.211, 0.578, 17.838], [6.687, 2.325, 15.123], [9.365, 6.542, 15.677], [2.416, 0.234, 18.139], [6.922, 0.398, 13.672], [0.728, 1.599, 15.823], [3.16, 8.829, 19.807], [9.491, 6.925, 12.14], [9.747, 8.583, 10.681], [7.873, 6.498, 13.705], [8.694, 0.55, 15.268]]}, "notes_on_the_results": {"known_limit": "Where our DFT code holds a lanthanide's 4f shell in the core, it uses pslibrary's PAW files with an added f projector. That projector was set by agreement with VASP, so a repeat in VASP isn't wholly independent. "}, "run_times": ["melt and quench of 2 cells with the learned potential PET-MAD, 64 runs (164 atoms): 2,172 to 5,386 s each on 4 vCPUs (AMD EPYC, Intel Xeon).", "r²SCAN relaxation in our DFT code, 128 runs (164 atoms): 154 to 1,190 s each on 16 vCPUs (AMD EPYC, Intel Xeon).", "HSE06 single point in our DFT code, 4 runs (164 atoms): 457 to 624 s each on 16 vCPUs (AMD EPYC)."]}